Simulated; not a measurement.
{"formula": "Ni2TiSn", "space_group": "Fm-3m", "property": "an error bar on a formation energy", "method": {"name": "BEEF-vdW's ensemble, starting from the crystal as relaxed in r²SCAN", "program": "VASP 6.6.1", "settings": {"compare": "elements"}, "run_in": "BEEF-vdW", "as_run": ["Energies in BEEF-vdW, by VASP. Each spread is one standard deviation over its ensemble of functionals, with the structures and densities held.", "The crystal was relaxed again in BEEF-vdW, without spin, as its ground state had no moments, and its volume grew by 4.0%."], "by_quantity": ["formation energy: BEEF-vdW, with its ensemble's spread"], "in_general": "The crystal, its elements and competing phases are relaxed in BEEF-vdW, a trained functional with an ensemble of variants (Wellendorff et al., 2012). Of our 124 nonmagnetic compounds, 65% had a measured enthalpy within one spread. BEEF-vdW's formation enthalpies were 0.18 eV per atom too shallow for insulators, 0.12 for carbides, nitrides and borides, and about right for intermetallics. The spread misses errors that all variants share, as in NiO. VASP gives the energies, their parts, forces and stresses, and ASE makes the ensemble's members from the parts. Our own scripts step the structures to their minima, take differences between phases, and work out the members' spread and shares."}, "notes": ["Energies in BEEF-vdW, by VASP. Each spread is one standard deviation over its ensemble of functionals, with the structures and densities held.", "It wasn't set against any competing phase."], "values": {"formation_energy_in_BEEF-vdW_in_eV_per_atom": -0.42, "spread_of_the_formation_energy_over_BEEF-vdW's_ensemble_in_eV_per_atom": 0.089}, "structure": {"cell": {"a": 6.067}, "sites": [["Ni", "8c", 0.25, 0.25, 0.25], ["Ti", "4a", 0, 0, 0], ["Sn", "4b", 0.5, 0.5, 0.5]], "relaxed_in": "r²SCAN", "starting_structure": "a measured one from the Crystallography Open Database"}, "notes_on_the_results": {"notes": ["The crystal was relaxed again in BEEF-vdW, without spin, as its ground state had no moments, and its volume grew by 4.0%.", "Formation energy: −0.420 eV per atom, with a spread of 0.089, from ferromagnetic fcc Ni (space group Fm-3m), hcp Ti (space group P6_3/mmc) and grey Sn (space group Fd-3m)."], "on_the_method": {"uncertainty_of_the_calculation": {"formation energy": "0.09 eV per atom"}}}, "run_times": {"this_calculation": ["VASP, BEEF-vdW single point (4 atoms, 5×5×5 k-mesh, light settings): 15 s on 16 vCPUs (Intel Xeon).", "The learned potential PET-OMat, finite-difference Hessian to precondition DFT's relaxation, 2 runs (4 atoms): 7 to 9 s each on 4 vCPUs (Intel Xeon).", "VASP, BEEF-vdW relaxation, 2 runs (4 atoms, 3 steps): 40 s (7×7×7 k-mesh) and 2.0 min (12×12×12 k-mesh) on 16 vCPUs.", "VASP, BEEF-vdW single point with its error ensemble, 4 runs: from 30 s (2 atoms, 3,888 k-points) to 52 s (4 atoms, 12×12×12 k-mesh) on 16 vCPUs (AMD EPYC), summing to 2.5 min.", "Together these used 89 vCPU-minutes."]}}